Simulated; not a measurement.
{"formula": "C12H12N2O3S", "space_group": "P-1", "property": "refractive index and optical absorption", "method": {"name": "r²SCAN+rVV10 by independent particles, moved to HSE06's gap, without excitons, local fields, phonons or spin–orbit coupling", "program": "dft", "known_error": "In our tests on three crystals of molecules or rare-gas atoms the refractive index was 6 to 9% too high, partly because their relaxed cells are denser than the measured ones."}, "notes": ["Local fields, which are strong in a molecule or a molecular ion, would lower the index most along its bonds, and can halve the birefringence, though they hardly changed a carbonate's.", "The onsets rest on HSE06's gap, which is too narrow in such crystals, and leave out excitons, which lower a real edge and so take back much of that error, or reverse it. In our two tests, that gap lay 0.3 and 0.4 eV above the measured edge of absorption.", "Coordinates of k are in the reciprocal axes of the conventional cell."], "caution": "The crystal's structure or ground state is in some doubt; see the notes after the results.", "values": {"refractive_index_at_long_wavelengths": 1.8, "electronic_permittivity": 3.25, "refractive_index_at_589_nm": 1.88, "refractive_index_at_589_nm_by_polarisation": {"at 59° from b": 1.68, "at 34° from b": 1.94, "at 42° from a": 1.99}, "birefringence_at_long_wavelengths": 0.242, "birefringence_at_589_nm": 0.313, "abbe_number": null, "onset_of_direct_absorption_at_1_per_μm_eV": 2.46, "onset_above_band_gap_eV": 0.01, "onset_of_direct_absorption_at_10_per_μm_eV": 4.0, "direct_absorption_at_589_nm_per_μm": 0, "efficiency_of_an_ideal_solar_cell_0.5_μm_thick_by_direct_absorption_percent": 9.6}, "structure": {"cell": {"a": 7.896, "b": 8.135, "c": 10.359, "alpha": 107.66, "beta": 97.01, "gamma": 111.16}, "sites": [["C", "2i", 0.0217, 0.25, 0.3525], ["C", "2i", 0.0632, 0.9199, 0.7803], ["C", "2i", 0.1105, 0.7962, 0.4448], ["C", "2i", 0.1183, 0.7439, 0.5611], ["C", "2i", 0.1537, 0.1853, 0.9488], ["C", "2i", 0.2433, 0.0889, 0.9917], ["C", "2i", 0.2444, 0.7992, 0.3694], ["C", "2i", 0.2664, 0.5397, 0.9419], ["C", "2i", 0.26, 0.6902, 0.5994], ["C", "2i", 0.3746, 0.1284, 0.1221], ["C", "2i", 0.3862, 0.7492, 0.4119], ["C", "2i", 0.395, 0.6929, 0.5256], ["H", "2i", -0.0018, 0.8328, 0.4106], ["H", "2i", 0.0704, 0.3773, 0.3266], ["H", "2i", 0.1426, 0.2447, 0.4113], ["H", "2i", 0.1748, 0.4716, 0.8357], ["H", "2i", 0.2363, 0.8376, 0.2784], ["H", "2i", 0.272, 0.681, 0.9909], ["H", "2i", 0.2641, 0.6454, 0.6877], ["H", "2i", 0.3076, 0.0367, 0.1763], ["H", "2i", 0.407, 0.5481, 0.9405], ["H", "2i", 0.4178, 0.276, 0.1908], ["H", "2i", 0.4994, 0.1073, 0.1029], ["H", "2i", 0.5057, 0.6523, 0.5548], ["O", "2i", 0.1849, 0.917, 0.8837], ["O", "2i", 0.364, 0.3174, 0.64], ["O", "2i", 0.4615, 0.167, 0.7499], ["N", "2i", 0.0388, 0.0746, 0.8131], ["N", "2i", 0.4702, 0.2447, 0.665], ["S", "2i", 0.1663, 0.4067, 0.0466]], "relaxed_in": "r²SCAN+rVV10", "starting_structure": "a measured one from the Crystallography Open Database"}, "ground_state": {"method": "r²SCAN+rVV10", "program": "dft", "energy_above_hull_meV_per_atom": 322, "magnetic_order": "none"}, "notes_on_the_results": {"notes": ["Every transition is moved up by 0.90 eV, which makes the least direct gap 2.46 eV, as in HSE06. That is also its band gap, to within 0.02 eV.", "The transition across r²SCAN+rVV10's least direct gap, at the zone-boundary point k = (0.5, 0, 0), is weak: its Kane energy 2|p|²/m is 0.09 eV, as a mean over polarisations. The first transition at that point whose mean Kane energy is 1 eV or more lies 3.04 eV higher.", "Some polarisation reaches 1 per μm at 2.46 eV, and each has done so by 4.11 eV. But they don't all reach it at once until 4.62 eV.", "Up to 9 eV, the mean ε₂, smoothed by 0.1 eV, has 6 peaks, of which the lowest in energy and the most prominent are 0.37 at 2.6 eV, 1.8 at 4.1 eV, 3.2 at 5.6 eV and 1.3 at 8.3 eV.", "The mean index rises by 0.0862 from 656 to 486 nm, for an Abbe number of 10.2, which doesn't count, since the crystal absorbs at or near those wavelengths.", "Sunlight (AM1.5G) offers 6.8 mA/cm² above the band gap of 2.45 eV, of which a film 500 nm thick on a mirror, with no reflection at its front, absorbs 4.9. With only the radiative loss of a perfect absorber with that gap, a film's efficiency would be 9.6%.", "The remaining notes are on the crystal's structure and ground state.", "Its volume ends 8% smaller than in the measured structure from which it began. The calculation leaves out thermal and zero-point expansion.", "In our tests on crystals of molecules, so narrow a gap in r²SCAN+rVV10 was typically 25 to 40% narrower than HSE06's, which may itself be too narrow."]}, "run_times": {"this_property": ["HSE06 single point with band energies (60 atoms, 18 k-points, bands at 7 k-points): 38 s on 32 vCPUs (Intel Xeon).", "r²SCAN+rVV10 single point with independent-particle optics (60 atoms, 36 k-points, 235 bands, k·p interpolation between the k-points): 86 s on 16 vCPUs (Intel Xeon).", "r²SCAN+rVV10 single point with independent-particle optics (60 atoms, 36 k-points, 1 k-point for the optics, 77 empty bands): 50 s on 16 vCPUs (Intel Xeon).", "Together these used 57 vCPU-minutes."]}}